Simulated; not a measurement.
{"material": "amorphous Lu₀.₆Sc₀.₄O₁.₅ on 4H-SiC", "family": "amorphous insulators on GaN and silicon carbide", "design": {"channel": "4H-SiC", "host": "Lu", "guest": "Sc", "share": 0.4, "nitrogen": 0}, "what": "one periodic stack of amorphous Lu₀.₆Sc₀.₄O₁.₅ and 4H-SiC(0001), with two interfaces", "formula": "Lu23Sc15C120H24O69Si120", "method": "Quenched from the melt with the learned potential PET-MAD, and partly relaxed in r²SCAN with the channel's inner planes held. The barriers use this stack's line-up, HSE06 edges for the channel, and dielectric-dependent PBE0 edges for the vibrating glass. The channel is two mirrored halves, whose backs are capped with hydrogen and face each other across a gap.", "check_against_measurements": {"summary": "Barriers for holes were compared with 18 photoemission values from three groups, mostly of simple oxides on GaN. A change of insulator within one group's values was 0.63 eV off, against 1.03 eV for predicting no change, but among the metal oxides alone it was hardly better than predicting no change. Barriers for electrons failed the same check (1.6 eV off, no better than no change), and oxynitrides, the interface's own dipole and the other properties are unchecked.", "properties": {"barrier for holes": {"bar": "missed, with an error in a change of 0.63 eV, where 0.5 was allowed and predicting no change gives 1.03", "least_change_taken_as_resolved": "0.65 eV"}}, "failed": {"barrier for electrons": "an error in a change of 1.63 eV, against a bar of 0.50 and 1.60 for predicting no change"}}, "known_limit": "Against 12 measured cases on GaN and SiC, ten of this method's conduction edges were within about 0.8 eV, as often high as low. MgO's was about 3 eV too low, and that of an oxide of Al and Ti 1.5 eV too high. So a change in the barrier for electrons between insulators was no better than predicting none.", "caveats": ["By our own rule, a cell is partly crystallised if its cations' strongest Bragg peak is over half a perfect crystal's. Glassy ones have 0.15 to 0.4 of it, and some lie between.", "The hybrid's gaps of these glasses can miss those of real films by about 2 eV either way. Silica's is 9.9 eV against a measured 8.9 (Afanas'ev and Stesmans, 2000), and MgO's barriers on GaN are 2.3 eV for holes and 0.1 for electrons, against a measured 1.2 and 2.8 (Supardan and colleagues, 2019)."], "quench_ps": 13.8, "partly_crystallised": false, "strongest_bragg_peak_of_the_cations": 0.26, "barriers_ev": {"electrons": 0.228, "holes": 2.397}, "r2scan_gap_at_one_k_point_ev": 2.169, "largest_force_left_ev_angstrom": 0.091, "structure_from_learned_potential": {"lattice_angstrom": [[9.228, 5.328, 0.0], [-9.228, 5.328, 0.0], [0.0, 0.0, 44.192]], "sites_fractional": [["Si", 0.0065, 0.5003, 0.6207], ["Si", 0.1687, 0.8359, 0.6208], ["Si", 0.9966, 0.9956, 0.6201], ["Si", 0.1716, 0.3335, 0.6198], ["Si", 0.334, 0.6708, 0.6199], ["Si", 0.3367, 0.1677, 0.6196], ["Si", 0.5023, 0.4999, 0.6193], ["Si", 0.6683, 0.8333, 0.6195], ["Si", 0.5019, 0.0014, 0.6201], ["Si", 0.6743, 0.3345, 0.6193], ["Si", 0.8377, 0.6644, 0.6217], ["Si", 0.8417, 0.1703, 0.6203], ["C", 0.1684, 0.6696, 0.6059], ["C", 0.3356, 0.001, 0.606], ["C", 0.1672, 0.1635, 0.6062], ["C", 0.3369, 0.5033, 0.606], ["C", 0.5025, 0.835, 0.6058], ["C", 0.5039, 0.3338, 0.6058], ["C", 0.6709, 0.6669, 0.6067], ["C", 0.8339, 0.9999, 0.6057], ["C", 0.6709, 0.1664, 0.6062], ["C", 0.839, 0.5012, 0.6062], ["C", 0.0006, 0.8315, 0.6063], ["C", 0.0054, 0.335, 0.6056], ["Si", 0.1666, 0.6672, 0.5633], ["Si", 0.3335, 1.0, 0.5632], ["Si", 0.1664, 0.1657, 0.5633], ["Si", 0.3338, 0.5008, 0.5632], ["Si", 0.5004, 0.8337, 0.5631], ["Si", 0.5005, 0.3333, 0.563], ["Si", 0.6677, 0.6668, 0.5634], ["Si", 0.8333, 0.0, 0.5631], ["Si", 0.6674, 0.1664, 0.5633], ["Si", 0.8346, 0.5006, 0.5634], ["Si", 0.9999, 0.8326, 0.5634], ["Si", 0.0008, 0.3337, 0.5632], ["C", 0.1667, 0.5, 0.549], ["C", 0.3333, 0.8333, 0.549], ["C", 0.1667, 1.0, 0.549], ["C", 0.3333, 0.3333, 0.549], ["C", 0.5, 0.6667, 0.549], ["C", 0.5, 0.1667, 0.549], ["C", 0.6667, 0.5, 0.549], ["C", 0.8333, 0.8333, 0.549], ["C", 0.6667, 1.0, 0.549], ["C", 0.8333, 0.3333, 0.549], ["C", 0.0, 0.6667, 0.549], ["C", 0.0, 0.1667, 0.549], ["Si", 0.1667, 0.5, 0.5062], ["Si", 0.3333, 0.8333, 0.5062], ["Si", 0.1667, 1.0, 0.5062], ["Si", 0.3333, 0.3333, 0.5062], ["Si", 0.5, 0.6667, 0.5062], ["Si", 0.5, 0.1667, 0.5062], ["Si", 0.6667, 0.5, 0.5062], ["Si", 0.8333, 0.8333, 0.5062], ["Si", 0.6667, 1.0, 0.5062], ["Si", 0.8333, 0.3333, 0.5062], ["Si", 0.0, 0.6667, 0.5062], ["Si", 0.0, 0.1667, 0.5062], ["C", 0.1667, 0.6667, 0.4919], ["C", 0.3333, 0.0, 0.4919], ["C", 0.1667, 0.1667, 0.4919], ["C", 0.3333, 0.5, 0.4919], ["C", 0.5, 0.8333, 0.4919], ["C", 0.5, 0.3333, 0.4919], ["C", 0.6667, 0.6667, 0.4919], ["C", 0.8333, 0.0, 0.4919], ["C", 0.6667, 0.1667, 0.4919], ["C", 0.8333, 0.5, 0.4919], ["C", 0.0, 0.8333, 0.4919], ["C", 0.0, 0.3333, 0.4919], ["Si", 0.1667, 0.6667, 0.4492], ["Si", 0.3333, 0.0, 0.4492], ["Si", 0.1667, 0.1667, 0.4492], ["Si", 0.3333, 0.5, 0.4492], ["Si", 0.5, 0.8333, 0.4492], ["Si", 0.5, 0.3333, 0.4492], ["Si", 0.6667, 0.6667, 0.4492], ["Si", 0.8333, 0.0, 0.4492], ["Si", 0.6667, 0.1667, 0.4492], ["Si", 0.8333, 0.5, 0.4492], ["Si", 0.0, 0.8333, 0.4492], ["Si", 0.0, 0.3333, 0.4492], ["C", 1.0, 0.5, 0.4351], ["C", 0.1667, 0.8333, 0.4351], ["C", 0.0, 0.0, 0.4351], ["C", 0.1667, 0.3333, 0.4351], ["C", 0.3333, 0.6667, 0.4351], ["C", 0.3333, 0.1667, 0.4351], ["C", 0.5, 0.5, 0.4351], ["C", 0.6667, 0.8333, 0.4351], ["C", 0.5, 1.0, 0.4351], ["C", 0.6667, 0.3333, 0.4351], ["C", 0.8333, 0.6667, 0.4351], ["C", 0.8333, 0.1667, 0.4351], ["Si", 1.0, 0.5, 0.3922], ["Si", 0.1667, 0.8333, 0.3922], ["Si", 0.0, 0.0, 0.3922], ["Si", 0.1667, 0.3333, 0.3922], ["Si", 0.3333, 0.6667, 0.3922], ["Si", 0.3333, 0.1667, 0.3922], ["Si", 0.5, 0.5, 0.3922], ["Si", 0.6667, 0.8333, 0.3922], ["Si", 0.5, 1.0, 0.3922], ["Si", 0.6667, 0.3333, 0.3922], ["Si", 0.8333, 0.6667, 0.3922], ["Si", 0.8333, 0.1667, 0.3922], ["C", 0.1667, 0.6667, 0.3779], ["C", 0.3333, 0.0, 0.3779], ["C", 0.1667, 0.1667, 0.3779], ["C", 0.3333, 0.5, 0.3779], ["C", 0.5, 0.8333, 0.3779], ["C", 0.5, 0.3333, 0.3779], ["C", 0.6667, 0.6667, 0.3779], ["C", 0.8333, 0.0, 0.3779], ["C", 0.6667, 0.1667, 0.3779], ["C", 0.8333, 0.5, 0.3779], ["C", 0.0, 0.8333, 0.3779], ["C", 0.0, 0.3333, 0.3779], ["H", 0.1667, 0.6667, 0.3537], ["H", 0.3333, 0.0, 0.3537], ["H", 0.1667, 0.1667, 0.3537], ["H", 0.3333, 0.5, 0.3537], ["H", 0.5, 0.8333, 0.3537], ["H", 0.5, 0.3333, 0.3537], ["H", 0.6667, 0.6667, 0.3537], ["H", 0.8333, 0.0, 0.3537], ["H", 0.6667, 0.1667, 0.3537], ["H", 0.8333, 0.5, 0.3537], ["H", 0.0, 0.8333, 0.3537], ["H", 0.0, 0.3333, 0.3537], ["Si", 0.999, 0.5019, 0.9983], ["Si", 0.1585, 0.8312, 0.9973], ["Si", 0.9984, 0.0047, 0.9989], ["Si", 0.165, 0.3378, 0.9996], ["Si", 0.3417, 0.6712, 1.0], ["Si", 0.3268, 0.1644, 0.0], ["Si", 0.493, 0.4933, 0.0016], ["Si", 0.6658, 0.8387, 0.0001], ["Si", 0.4934, 0.0019, 0.9991], ["Si", 0.667, 0.3341, 0.9987], ["Si", 0.8236, 0.6676, 0.9983], ["Si", 0.8279, 0.1668, 0.0012], ["C", 0.1679, 0.6684, 0.0122], ["C", 0.3254, 0.9971, 0.0134], ["C", 0.1639, 0.1697, 0.014], ["C", 0.3308, 0.5003, 0.0149], ["C", 0.5011, 0.8395, 0.0145], ["C", 0.4977, 0.3294, 0.0143], ["C", 0.6595, 0.6668, 0.0138], ["C", 0.8327, 0.0018, 0.0144], ["C", 0.6622, 0.1671, 0.0143], ["C", 0.8324, 0.5034, 0.0129], ["C", 0.9943, 0.834, 0.0127], ["C", 0.9967, 0.335, 0.0138], ["Si", 0.1669, 0.6673, 0.056], ["Si", 0.3316, 0.999, 0.0564], ["Si", 0.1661, 0.1672, 0.0568], ["Si", 0.3327, 0.4999, 0.0573], ["Si", 0.5003, 0.8346, 0.057], ["Si", 0.4998, 0.3322, 0.0569], ["Si", 0.6657, 0.6669, 0.0568], ["Si", 0.8334, 0.0001, 0.057], ["Si", 0.6656, 0.1668, 0.0569], ["Si", 0.8334, 0.5007, 0.0562], ["Si", 0.9992, 0.8334, 0.0561], ["Si", 0.9996, 0.334, 0.0567], ["C", 0.1667, 0.5, 0.0711], ["C", 0.3333, 0.8333, 0.0711], ["C", 0.1667, 1.0, 0.0711], ["C", 0.3333, 0.3333, 0.0711], ["C", 0.5, 0.6667, 0.0711], ["C", 0.5, 0.1667, 0.0711], ["C", 0.6667, 0.5, 0.0711], ["C", 0.8333, 0.8333, 0.0711], ["C", 0.6667, 1.0, 0.0711], ["C", 0.8333, 0.3333, 0.0711], ["C", 0.0, 0.6667, 0.0711], ["C", 0.0, 0.1667, 0.0711], ["Si", 0.1667, 0.5, 0.114], ["Si", 0.3333, 0.8333, 0.114], ["Si", 0.1667, 1.0, 0.114], ["Si", 0.3333, 0.3333, 0.114], ["Si", 0.5, 0.6667, 0.114], ["Si", 0.5, 0.1667, 0.114], ["Si", 0.6667, 0.5, 0.114], ["Si", 0.8333, 0.8333, 0.114], ["Si", 0.6667, 1.0, 0.114], ["Si", 0.8333, 0.3333, 0.114], ["Si", 0.0, 0.6667, 0.114], ["Si", 0.0, 0.1667, 0.114], ["C", 0.1667, 0.6667, 0.1282], ["C", 0.3333, 0.0, 0.1282], ["C", 0.1667, 0.1667, 0.1282], ["C", 0.3333, 0.5, 0.1282], ["C", 0.5, 0.8333, 0.1282], ["C", 0.5, 0.3333, 0.1282], ["C", 0.6667, 0.6667, 0.1282], ["C", 0.8333, 0.0, 0.1282], ["C", 0.6667, 0.1667, 0.1282], ["C", 0.8333, 0.5, 0.1282], ["C", 0.0, 0.8333, 0.1282], ["C", 0.0, 0.3333, 0.1282], ["Si", 0.1667, 0.6667, 0.1709], ["Si", 0.3333, 0.0, 0.1709], ["Si", 0.1667, 0.1667, 0.1709], ["Si", 0.3333, 0.5, 0.1709], ["Si", 0.5, 0.8333, 0.1709], ["Si", 0.5, 0.3333, 0.1709], ["Si", 0.6667, 0.6667, 0.1709], ["Si", 0.8333, 0.0, 0.1709], ["Si", 0.6667, 0.1667, 0.1709], ["Si", 0.8333, 0.5, 0.1709], ["Si", 0.0, 0.8333, 0.1709], ["Si", 0.0, 0.3333, 0.1709], ["C", 1.0, 0.5, 0.185], ["C", 0.1667, 0.8333, 0.185], ["C", 0.0, 0.0, 0.185], ["C", 0.1667, 0.3333, 0.185], ["C", 0.3333, 0.6667, 0.185], ["C", 0.3333, 0.1667, 0.185], ["C", 0.5, 0.5, 0.185], ["C", 0.6667, 0.8333, 0.185], ["C", 0.5, 1.0, 0.185], ["C", 0.6667, 0.3333, 0.185], ["C", 0.8333, 0.6667, 0.185], ["C", 0.8333, 0.1667, 0.185], ["Si", 1.0, 0.5, 0.2279], ["Si", 0.1667, 0.8333, 0.2279], ["Si", 0.0, 0.0, 0.2279], ["Si", 0.1667, 0.3333, 0.2279], ["Si", 0.3333, 0.6667, 0.2279], ["Si", 0.3333, 0.1667, 0.2279], ["Si", 0.5, 0.5, 0.2279], ["Si", 0.6667, 0.8333, 0.2279], ["Si", 0.5, 1.0, 0.2279], ["Si", 0.6667, 0.3333, 0.2279], ["Si", 0.8333, 0.6667, 0.2279], ["Si", 0.8333, 0.1667, 0.2279], ["C", 0.1667, 0.6667, 0.2422], ["C", 0.3333, 0.0, 0.2422], ["C", 0.1667, 0.1667, 0.2422], ["C", 0.3333, 0.5, 0.2422], ["C", 0.5, 0.8333, 0.2422], ["C", 0.5, 0.3333, 0.2422], ["C", 0.6667, 0.6667, 0.2422], ["C", 0.8333, 0.0, 0.2422], ["C", 0.6667, 0.1667, 0.2422], ["C", 0.8333, 0.5, 0.2422], ["C", 0.0, 0.8333, 0.2422], ["C", 0.0, 0.3333, 0.2422], ["H", 0.1667, 0.6667, 0.2664], ["H", 0.3333, 0.0, 0.2664], ["H", 0.1667, 0.1667, 0.2664], ["H", 0.3333, 0.5, 0.2664], ["H", 0.5, 0.8333, 0.2664], ["H", 0.5, 0.3333, 0.2664], ["H", 0.6667, 0.6667, 0.2664], ["H", 0.8333, 0.0, 0.2664], ["H", 0.6667, 0.1667, 0.2664], ["H", 0.8333, 0.5, 0.2664], ["H", 0.0, 0.8333, 0.2664], ["H", 0.0, 0.3333, 0.2664], ["O", 0.0071, 0.0244, 0.9614], ["O", 0.39, 0.5928, 0.9053], ["Lu", 0.9311, 0.1921, 0.8091], ["O", 0.9058, 0.3637, 0.7129], ["O", 0.0411, 0.5616, 0.837], ["O", 0.3074, 0.0046, 0.7165], ["Sc", 0.768, 0.3278, 0.7451], ["O", 0.6399, 0.8786, 0.8945], ["Sc", 0.8812, 0.9067, 0.8768], ["O", 0.1838, 0.3325, 0.6559], ["O", 0.5912, 0.1626, 0.77], ["O", 0.0861, 0.3293, 0.8439], ["O", 0.4937, 0.8323, 0.7077], ["Sc", 0.5265, 0.3354, 0.6782], ["O", 0.9775, 0.8691, 0.7778], ["O", 0.8429, 0.6613, 0.6595], ["O", 0.4986, 0.9973, 0.6576], ["Sc", 0.325, 0.8455, 0.6874], ["O", 0.3816, 0.7397, 0.8391], ["O", 0.1618, 0.349, 0.9624], ["O", 0.3754, 0.6743, 0.9638], ["O", 0.1007, 0.1572, 0.788], ["O", 0.669, 0.3333, 0.9618], ["Sc", 0.9709, 0.0288, 0.7503], ["Lu", 0.3171, 0.3399, 0.8037], ["O", 0.7992, 0.2471, 0.8408], ["O", 0.4579, 0.3528, 0.7692], ["O", 0.1242, 0.6533, 0.9029], ["O", 0.5388, 0.307, 0.8387], ["O", 0.3469, 0.1591, 0.8999], ["Sc", 0.4912, 0.6852, 0.8678], ["O", 0.8333, 0.5411, 0.7488], ["Sc", 0.6927, 0.0518, 0.8632], ["Lu", 0.4974, 0.3123, 0.9362], ["Sc", 0.633, 0.53, 0.7496], ["O", 0.4887, 0.0041, 0.9622], ["O", 0.7875, 0.1732, 0.9007], ["Sc", 0.9386, 0.5576, 0.7964], ["O", 0.1757, 0.85, 0.658], ["Lu", 0.9497, 0.5757, 0.6935], ["Sc", 0.1276, 0.996, 0.8122], ["O", 0.8643, 0.3471, 0.7862], ["O", 0.8514, 0.5223, 0.8852], ["O", 0.3744, 0.4817, 0.845], ["Sc", 0.3853, 0.1186, 0.8578], ["O", 0.6334, 0.6852, 0.7742], ["Lu", 0.1587, 0.039, 0.6868], ["Sc", 0.2183, 0.5393, 0.8288], ["Lu", 0.1524, 0.9998, 0.9308], ["O", 0.6672, 0.8312, 0.6575], ["Sc", 0.8176, 0.8065, 0.6882], ["O", 0.0162, 0.5004, 0.6574], ["O", 0.9803, 0.8178, 0.9029], ["O", 0.5824, 0.4934, 0.9063], ["Lu", 0.6704, 0.5061, 0.8625], ["O", 0.7786, 0.5699, 0.8151], ["O", 0.481, 0.4713, 0.9645], ["O", 0.3354, 0.6876, 0.6567], ["O", 0.3464, 0.1751, 0.6573], ["Lu", 0.2506, 0.6118, 0.7522], ["O", 0.2456, 0.1741, 0.8395], ["O", 0.0063, 0.5081, 0.9608], ["O", 0.2693, 0.4943, 0.7146], ["O", 0.8185, 0.1571, 0.964], ["O", 0.0968, 0.3706, 0.9038], ["Lu", 0.1298, 0.8405, 0.7483], ["O", 0.6374, 0.644, 0.7121], ["Lu", 0.7848, 0.7796, 0.8105], ["O", 0.1044, 0.1616, 0.717], ["O", 0.9789, 0.9763, 0.657], ["Lu", 0.064, 0.7374, 0.8659], ["Lu", 0.6813, 0.0128, 0.6828], ["O", 0.8245, 0.0041, 0.8403], ["Lu", 0.9357, 0.6281, 0.9315], ["O", 0.1568, 0.6965, 0.716], ["Lu", 0.6247, 0.8511, 0.7501], ["Lu", 0.0729, 0.324, 0.6943], ["Lu", 0.9432, 0.3871, 0.8752], ["Lu", 0.2068, 0.557, 0.9326], ["O", 0.7987, 0.9607, 0.715], ["O", 0.8014, 0.6654, 0.9615], ["O", 0.1363, 0.8252, 0.9599], ["Sc", 0.4268, 0.1644, 0.7505], ["O", 0.0446, 0.0928, 0.8985], ["O", 0.5852, 0.3228, 0.7203], ["O", 0.8529, 0.1719, 0.6572], ["O", 0.2812, 0.0109, 0.7803], ["O", 0.6873, 0.7121, 0.8555], ["Lu", 0.2207, 0.3007, 0.8765], ["Lu", 0.6471, 0.0068, 0.9359], ["O", 0.2388, 0.9187, 0.8412], ["O", 0.1414, 0.6974, 0.7816], ["Lu", 0.3693, 0.8846, 0.807], ["O", 0.6812, 0.3384, 0.6563], ["O", 0.4265, 0.8034, 0.7688], ["Sc", 0.6532, 0.2471, 0.8131], ["O", 0.3157, 0.1582, 0.9628], ["O", 0.971, 0.8604, 0.8417], ["O", 0.2283, 0.4708, 0.7881], ["O", 0.5034, 0.4936, 0.6568], ["Lu", 0.448, 0.6211, 0.6871], ["O", 0.5304, 0.0539, 0.8362], ["Lu", 0.5666, 0.6493, 0.9363], ["O", 0.671, 0.8503, 0.9624], ["O", 0.8053, 0.0158, 0.7753], ["O", 0.9915, 0.8494, 0.713], ["Lu", 0.9901, 0.1963, 0.9346]]}, "structure_after_r2scan": {"lattice_angstrom": [[9.228, 5.328, 0.0], [-9.228, 5.328, 0.0], [0.0, 0.0, 44.192]], "sites_fractional": [["Si", 0.0062, 0.4989, 0.6206], ["Si", 0.1673, 0.8352, 0.6207], ["Si", 0.9958, 0.9948, 0.6202], ["Si", 0.1712, 0.332, 0.62], ["Si", 0.333, 0.67, 0.6198], ["Si", 0.3359, 0.1666, 0.6196], ["Si", 0.502, 0.4992, 0.6197], ["Si", 0.6674, 0.8325, 0.6197], ["Si", 0.5006, 0.0006, 0.6202], ["Si", 0.6743, 0.334, 0.6197], ["Si", 0.8369, 0.6639, 0.622], ["Si", 0.841, 0.1694, 0.6205], ["C", 0.1675, 0.6687, 0.606], ["C", 0.3348, 0.0002, 0.6061], ["C", 0.1666, 0.1626, 0.6063], ["C", 0.3364, 0.5024, 0.6063], ["C", 0.5019, 0.8344, 0.606], ["C", 0.5037, 0.3332, 0.6061], ["C", 0.6702, 0.6662, 0.607], ["C", 0.8333, 0.9993, 0.6059], ["C", 0.6703, 0.1659, 0.6065], ["C", 0.8387, 0.5006, 0.6065], ["C", 0.9998, 0.831, 0.6064], ["C", 0.005, 0.3336, 0.6058], ["Si", 0.1665, 0.6671, 0.5633], ["Si", 0.3333, 0.9998, 0.5632], ["Si", 0.1662, 0.1654, 0.5634], ["Si", 0.3338, 0.5007, 0.5633], ["Si", 0.5004, 0.8336, 0.5632], ["Si", 0.5005, 0.3332, 0.5631], ["Si", 0.6676, 0.6667, 0.5635], ["Si", 0.8332, 0.9999, 0.5632], ["Si", 0.6673, 0.1663, 0.5634], ["Si", 0.8346, 0.5005, 0.5635], ["Si", 0.9997, 0.8324, 0.5635], ["Si", 0.0007, 0.3333, 0.5632], ["C", 0.1667, 0.5, 0.549], ["C", 0.3333, 0.8333, 0.549], ["C", 0.1667, 1.0, 0.549], ["C", 0.3333, 0.3333, 0.549], ["C", 0.5, 0.6667, 0.549], ["C", 0.5, 0.1667, 0.549], ["C", 0.6667, 0.5, 0.549], ["C", 0.8333, 0.8333, 0.549], ["C", 0.6667, 1.0, 0.549], ["C", 0.8333, 0.3333, 0.549], ["C", 0.0, 0.6667, 0.549], ["C", 0.0, 0.1667, 0.549], ["Si", 0.1667, 0.5, 0.5062], ["Si", 0.3333, 0.8333, 0.5062], ["Si", 0.1667, 1.0, 0.5062], ["Si", 0.3333, 0.3333, 0.5062], ["Si", 0.5, 0.6667, 0.5062], ["Si", 0.5, 0.1667, 0.5062], ["Si", 0.6667, 0.5, 0.5062], ["Si", 0.8333, 0.8333, 0.5062], ["Si", 0.6667, 1.0, 0.5062], ["Si", 0.8333, 0.3333, 0.5062], ["Si", 0.0, 0.6667, 0.5062], ["Si", 0.0, 0.1667, 0.5062], ["C", 0.1667, 0.6667, 0.4919], ["C", 0.3333, 0.0, 0.4919], ["C", 0.1667, 0.1667, 0.4919], ["C", 0.3333, 0.5, 0.4919], ["C", 0.5, 0.8333, 0.4919], ["C", 0.5, 0.3333, 0.4919], ["C", 0.6667, 0.6667, 0.4919], ["C", 0.8333, 0.0, 0.4919], ["C", 0.6667, 0.1667, 0.4919], ["C", 0.8333, 0.5, 0.4919], ["C", 0.0, 0.8333, 0.4919], ["C", 0.0, 0.3333, 0.4919], ["Si", 0.1667, 0.6667, 0.4492], ["Si", 0.3333, 0.0, 0.4492], ["Si", 0.1667, 0.1667, 0.4492], ["Si", 0.3333, 0.5, 0.4492], ["Si", 0.5, 0.8333, 0.4492], ["Si", 0.5, 0.3333, 0.4492], ["Si", 0.6667, 0.6667, 0.4492], ["Si", 0.8333, 0.0, 0.4492], ["Si", 0.6667, 0.1667, 0.4492], ["Si", 0.8333, 0.5, 0.4492], ["Si", 0.0, 0.8333, 0.4492], ["Si", 0.0, 0.3333, 0.4492], ["C", 1.0, 0.5, 0.4351], ["C", 0.1667, 0.8333, 0.4351], ["C", 0.0, 0.0, 0.4351], ["C", 0.1667, 0.3333, 0.4351], ["C", 0.3333, 0.6667, 0.4351], ["C", 0.3333, 0.1667, 0.4351], ["C", 0.5, 0.5, 0.4351], ["C", 0.6667, 0.8333, 0.4351], ["C", 0.5, 1.0, 0.4351], ["C", 0.6667, 0.3333, 0.4351], ["C", 0.8333, 0.6667, 0.4351], ["C", 0.8333, 0.1667, 0.4351], ["Si", 1.0, 0.5, 0.3922], ["Si", 0.1667, 0.8333, 0.3922], ["Si", 0.0, 0.0, 0.3922], ["Si", 0.1667, 0.3333, 0.3922], ["Si", 0.3333, 0.6667, 0.3922], ["Si", 0.3333, 0.1667, 0.3922], ["Si", 0.5, 0.5, 0.3922], ["Si", 0.6667, 0.8333, 0.3922], ["Si", 0.5, 1.0, 0.3922], ["Si", 0.6667, 0.3333, 0.3922], ["Si", 0.8333, 0.6667, 0.3922], ["Si", 0.8333, 0.1667, 0.3922], ["C", 0.1667, 0.6667, 0.3779], ["C", 0.3333, 0.0, 0.3779], ["C", 0.1667, 0.1667, 0.3779], ["C", 0.3333, 0.5, 0.3779], ["C", 0.5, 0.8333, 0.3779], ["C", 0.5, 0.3333, 0.3779], ["C", 0.6667, 0.6667, 0.3779], ["C", 0.8333, 0.0, 0.3779], ["C", 0.6667, 0.1667, 0.3779], ["C", 0.8333, 0.5, 0.3779], ["C", 0.0, 0.8333, 0.3779], ["C", 0.0, 0.3333, 0.3779], ["H", 0.1667, 0.6667, 0.3537], ["H", 0.3333, 0.0, 0.3537], ["H", 0.1667, 0.1667, 0.3537], ["H", 0.3333, 0.5, 0.3537], ["H", 0.5, 0.8333, 0.3537], ["H", 0.5, 0.3333, 0.3537], ["H", 0.6667, 0.6667, 0.3537], ["H", 0.8333, 0.0, 0.3537], ["H", 0.6667, 0.1667, 0.3537], ["H", 0.8333, 0.5, 0.3537], ["H", 0.0, 0.8333, 0.3537], ["H", 0.0, 0.3333, 0.3537], ["Si", 0.9992, 0.5007, 0.9987], ["Si", 0.1587, 0.8299, 0.9978], ["Si", 0.9989, 0.0029, 0.9993], ["Si", 0.1643, 0.3358, 0.9999], ["Si", 0.3417, 0.6698, 0.9998], ["Si", 0.3274, 0.1639, 0.0004], ["Si", 0.493, 0.4922, 0.0017], ["Si", 0.6659, 0.8371, 0.0002], ["Si", 0.4928, 0.0009, 0.9998], ["Si", 0.6679, 0.333, 0.9992], ["Si", 0.8244, 0.6667, 0.9987], ["Si", 0.8276, 0.1651, 0.0013], ["C", 0.1685, 0.6674, 0.0123], ["C", 0.3253, 0.9963, 0.0137], ["C", 0.1642, 0.1687, 0.0141], ["C", 0.3307, 0.4991, 0.0148], ["C", 0.5009, 0.838, 0.0144], ["C", 0.4983, 0.3288, 0.0144], ["C", 0.6598, 0.6657, 0.0138], ["C", 0.8329, 0.0005, 0.0143], ["C", 0.6625, 0.1659, 0.0144], ["C", 0.833, 0.5025, 0.0131], ["C", 0.9947, 0.8329, 0.013], ["C", 0.9962, 0.3334, 0.0138], ["Si", 0.1672, 0.6671, 0.056], ["Si", 0.3315, 0.9987, 0.0566], ["Si", 0.1661, 0.167, 0.0568], ["Si", 0.3325, 0.4996, 0.0572], ["Si", 0.5002, 0.8343, 0.0569], ["Si", 0.4998, 0.332, 0.057], ["Si", 0.6655, 0.6667, 0.0568], ["Si", 0.8334, 0.9997, 0.057], ["Si", 0.6657, 0.1665, 0.0569], ["Si", 0.8335, 0.5005, 0.0563], ["Si", 0.9991, 0.8332, 0.0562], ["Si", 0.9993, 0.3336, 0.0567], ["C", 0.1667, 0.5, 0.0711], ["C", 0.3333, 0.8333, 0.0711], ["C", 0.1667, 1.0, 0.0711], ["C", 0.3333, 0.3333, 0.0711], ["C", 0.5, 0.6667, 0.0711], ["C", 0.5, 0.1667, 0.0711], ["C", 0.6667, 0.5, 0.0711], ["C", 0.8333, 0.8333, 0.0711], ["C", 0.6667, 1.0, 0.0711], ["C", 0.8333, 0.3333, 0.0711], ["C", 0.0, 0.6667, 0.0711], ["C", 0.0, 0.1667, 0.0711], ["Si", 0.1667, 0.5, 0.114], ["Si", 0.3333, 0.8333, 0.114], ["Si", 0.1667, 1.0, 0.114], ["Si", 0.3333, 0.3333, 0.114], ["Si", 0.5, 0.6667, 0.114], ["Si", 0.5, 0.1667, 0.114], ["Si", 0.6667, 0.5, 0.114], ["Si", 0.8333, 0.8333, 0.114], ["Si", 0.6667, 1.0, 0.114], ["Si", 0.8333, 0.3333, 0.114], ["Si", 0.0, 0.6667, 0.114], ["Si", 0.0, 0.1667, 0.114], ["C", 0.1667, 0.6667, 0.1282], ["C", 0.3333, 0.0, 0.1282], ["C", 0.1667, 0.1667, 0.1282], ["C", 0.3333, 0.5, 0.1282], ["C", 0.5, 0.8333, 0.1282], ["C", 0.5, 0.3333, 0.1282], ["C", 0.6667, 0.6667, 0.1282], ["C", 0.8333, 0.0, 0.1282], ["C", 0.6667, 0.1667, 0.1282], ["C", 0.8333, 0.5, 0.1282], ["C", 0.0, 0.8333, 0.1282], ["C", 0.0, 0.3333, 0.1282], ["Si", 0.1667, 0.6667, 0.1709], ["Si", 0.3333, 0.0, 0.1709], ["Si", 0.1667, 0.1667, 0.1709], ["Si", 0.3333, 0.5, 0.1709], ["Si", 0.5, 0.8333, 0.1709], ["Si", 0.5, 0.3333, 0.1709], ["Si", 0.6667, 0.6667, 0.1709], ["Si", 0.8333, 0.0, 0.1709], ["Si", 0.6667, 0.1667, 0.1709], ["Si", 0.8333, 0.5, 0.1709], ["Si", 0.0, 0.8333, 0.1709], ["Si", 0.0, 0.3333, 0.1709], ["C", 1.0, 0.5, 0.185], ["C", 0.1667, 0.8333, 0.185], ["C", 0.0, 0.0, 0.185], ["C", 0.1667, 0.3333, 0.185], ["C", 0.3333, 0.6667, 0.185], ["C", 0.3333, 0.1667, 0.185], ["C", 0.5, 0.5, 0.185], ["C", 0.6667, 0.8333, 0.185], ["C", 0.5, 1.0, 0.185], ["C", 0.6667, 0.3333, 0.185], ["C", 0.8333, 0.6667, 0.185], ["C", 0.8333, 0.1667, 0.185], ["Si", 1.0, 0.5, 0.2279], ["Si", 0.1667, 0.8333, 0.2279], ["Si", 0.0, 0.0, 0.2279], ["Si", 0.1667, 0.3333, 0.2279], ["Si", 0.3333, 0.6667, 0.2279], ["Si", 0.3333, 0.1667, 0.2279], ["Si", 0.5, 0.5, 0.2279], ["Si", 0.6667, 0.8333, 0.2279], ["Si", 0.5, 1.0, 0.2279], ["Si", 0.6667, 0.3333, 0.2279], ["Si", 0.8333, 0.6667, 0.2279], ["Si", 0.8333, 0.1667, 0.2279], ["C", 0.1667, 0.6667, 0.2422], ["C", 0.3333, 0.0, 0.2422], ["C", 0.1667, 0.1667, 0.2422], ["C", 0.3333, 0.5, 0.2422], ["C", 0.5, 0.8333, 0.2422], ["C", 0.5, 0.3333, 0.2422], ["C", 0.6667, 0.6667, 0.2422], ["C", 0.8333, 0.0, 0.2422], ["C", 0.6667, 0.1667, 0.2422], ["C", 0.8333, 0.5, 0.2422], ["C", 0.0, 0.8333, 0.2422], ["C", 0.0, 0.3333, 0.2422], ["H", 0.1667, 0.6667, 0.2664], ["H", 0.3333, 0.0, 0.2664], ["H", 0.1667, 0.1667, 0.2664], ["H", 0.3333, 0.5, 0.2664], ["H", 0.5, 0.8333, 0.2664], ["H", 0.5, 0.3333, 0.2664], ["H", 0.6667, 0.6667, 0.2664], ["H", 0.8333, 0.0, 0.2664], ["H", 0.6667, 0.1667, 0.2664], ["H", 0.8333, 0.5, 0.2664], ["H", 0.0, 0.8333, 0.2664], ["H", 0.0, 0.3333, 0.2664], ["O", 0.0088, 0.0214, 0.9617], ["O", 0.3794, 0.5614, 0.9043], ["Lu", 0.9276, 0.1837, 0.8094], ["O", 0.9034, 0.3595, 0.7133], ["O", 0.0355, 0.5528, 0.837], ["O", 0.3047, 0.0012, 0.7164], ["Sc", 0.7667, 0.3249, 0.7456], ["O", 0.6085, 0.8661, 0.8953], ["Sc", 0.8953, 0.9079, 0.8767], ["O", 0.1842, 0.3278, 0.6562], ["O", 0.5912, 0.1564, 0.7696], ["O", 0.0847, 0.323, 0.8439], ["O", 0.4877, 0.8282, 0.708], ["Sc", 0.5246, 0.3321, 0.678], ["O", 0.9773, 0.8626, 0.7784], ["O", 0.8406, 0.6604, 0.66], ["O", 0.4957, 0.9967, 0.6578], ["Sc", 0.3206, 0.8418, 0.6867], ["O", 0.3696, 0.7312, 0.8398], ["O", 0.1589, 0.3452, 0.9626], ["O", 0.375, 0.6711, 0.9634], ["O", 0.0975, 0.1497, 0.7882], ["O", 0.6712, 0.3321, 0.9622], ["Sc", 0.9679, 0.0197, 0.7499], ["Lu", 0.3121, 0.3348, 0.8031], ["O", 0.7946, 0.2355, 0.841], ["O", 0.4593, 0.3449, 0.7703], ["O", 0.133, 0.6578, 0.904], ["O", 0.5454, 0.3032, 0.8411], ["O", 0.3521, 0.1565, 0.9005], ["Sc", 0.4826, 0.6766, 0.8679], ["O", 0.8303, 0.5369, 0.7499], ["Sc", 0.6865, 0.04, 0.8638], ["Lu", 0.5014, 0.3121, 0.9367], ["Sc", 0.6304, 0.5245, 0.75], ["O", 0.4861, 0.0036, 0.9628], ["O", 0.7868, 0.1615, 0.9009], ["Sc", 0.9356, 0.5545, 0.7963], ["O", 0.1712, 0.8478, 0.6582], ["Lu", 0.9445, 0.5672, 0.6925], ["Sc", 0.1293, 0.9918, 0.8124], ["O", 0.8622, 0.3416, 0.7867], ["O", 0.8555, 0.5179, 0.8856], ["O", 0.3723, 0.478, 0.8437], ["Sc", 0.3847, 0.1149, 0.8583], ["O", 0.6267, 0.6724, 0.7762], ["Lu", 0.1576, 0.0396, 0.6867], ["Sc", 0.2123, 0.5325, 0.8276], ["Lu", 0.1574, 0.9979, 0.9318], ["O", 0.6651, 0.8308, 0.6579], ["Sc", 0.8165, 0.8086, 0.688], ["O", 0.0166, 0.4958, 0.6575], ["O", 0.9849, 0.8146, 0.903], ["O", 0.5951, 0.4974, 0.9074], ["Lu", 0.6759, 0.5073, 0.863], ["O", 0.7807, 0.5706, 0.8162], ["O", 0.4824, 0.4704, 0.9647], ["O", 0.3329, 0.6855, 0.6568], ["O", 0.3454, 0.1727, 0.6575], ["Lu", 0.2475, 0.6071, 0.7515], ["O", 0.248, 0.1724, 0.8395], ["O", 0.0075, 0.5073, 0.9611], ["O", 0.2664, 0.4909, 0.714], ["O", 0.817, 0.1533, 0.9641], ["O", 0.0904, 0.3638, 0.9039], ["Lu", 0.1282, 0.8366, 0.7483], ["O", 0.6351, 0.651, 0.714], ["Lu", 0.7842, 0.7822, 0.811], ["O", 0.1023, 0.1604, 0.7173], ["O", 0.9777, 0.9756, 0.6573], ["Lu", 0.0701, 0.7313, 0.8663], ["Lu", 0.6772, 0.0115, 0.6829], ["O", 0.8256, 0.999, 0.8416], ["Lu", 0.9354, 0.6251, 0.9321], ["O", 0.1506, 0.6918, 0.7156], ["Lu", 0.6222, 0.8347, 0.7495], ["Lu", 0.0682, 0.3194, 0.6936], ["Lu", 0.9369, 0.3746, 0.875], ["Lu", 0.2042, 0.5497, 0.933], ["O", 0.7959, 0.9623, 0.7154], ["O", 0.8038, 0.6642, 0.9619], ["O", 0.1361, 0.8229, 0.9605], ["Sc", 0.4268, 0.1591, 0.7503], ["O", 0.0516, 0.0912, 0.8987], ["O", 0.5836, 0.322, 0.7204], ["O", 0.8509, 0.1696, 0.6576], ["O", 0.2822, 0.0058, 0.7803], ["O", 0.686, 0.7127, 0.8567], ["Lu", 0.226, 0.307, 0.8773], ["Lu", 0.6408, 0.002, 0.9366], ["O", 0.2394, 0.9148, 0.841], ["O", 0.1406, 0.6927, 0.7815], ["Lu", 0.3689, 0.8786, 0.8068], ["O", 0.6818, 0.3386, 0.6569], ["O", 0.4269, 0.7916, 0.7694], ["Sc", 0.6509, 0.2402, 0.8135], ["O", 0.3186, 0.1584, 0.9631], ["O", 0.9739, 0.855, 0.8417], ["O", 0.2209, 0.4625, 0.787], ["O", 0.5046, 0.493, 0.6573], ["Lu", 0.4455, 0.6195, 0.6867], ["O", 0.5285, 0.0465, 0.8358], ["Lu", 0.5631, 0.6466, 0.9362], ["O", 0.6704, 0.8478, 0.9624], ["O", 0.8003, 0.9939, 0.7773], ["O", 0.9881, 0.857, 0.7148], ["Lu", 0.9882, 0.189, 0.9351]]}, "definitions": "The barrier for holes is the channel's valence edge less the insulator's, and that for electrons is the insulator's conduction edge less the channel's. By our own rule, the glass's valence edge passes over one filled level for every 20 anions, which in oxides usually puts it 0.2 to 0.7 eV under the highest, and with nitrogen can put it further. Its conduction edge passes over up to as many empty levels that are spread over fewer than ten atoms.", "run_times": ["r²SCAN and HSE06 on the channel's crystal (8 atoms): 8 s on 16 vCPUs (Intel Xeon).", "melt, quench and vibrations of the glass with PET-MAD, 6 runs (100 atoms): 1,513 to 2,542 s each on 4 vCPUs (AMD EPYC).", "r²SCAN relaxation of the glass in the DFT code, 6 runs (100 atoms): 186 to 622 s each on 16 vCPUs (AMD EPYC, Intel Xeon).", "levels of the glass in the DFT code, once with HSE06 and twice with dielectric-dependent PBE0, 6 runs (100 atoms): 403 to 623 s each on 16 vCPUs (AMD EPYC).", "melt and quench of the insulator on the channel with PET-MAD, 10 runs (275 atoms): 1,389 to 2,913 s each on 16 vCPUs (AMD EPYC).", "r²SCAN relaxation of the stack in the DFT code, 10 runs (371 atoms): 199 to 428 s each on 16 vCPUs (AMD EPYC, Intel Xeon)."]}